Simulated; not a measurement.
{"formula": "CrCoNi6", "space_group": "Amm2", "property": "magnetic ground state among collinear orders", "method": {"name": "r²SCAN", "program": "dft", "known_error": "On metals of V to Ni other than oxides and halides in our tests, it told rightly whether a magnet has a net moment or is an antiferromagnet in 82 of 96, made strong magnets' net moments 14% too large on average, and gave moments to 13 of 22 that have no magnetic order."}, "notes": ["The moments are spins alone, and a site's is that within a sphere whose radius is about 0.4 of its atom's shortest bond.", "A label such as Ni1 counts that element's sites, in the structure's order.", "Moments that are too large can reverse the polarisation's sign, as they do in iron.", "r²SCAN puts the magnetic metals Cr, Fe and Co too low in energy beside many of their compounds, so one that has been made can seem unstable, most of all where that element is among its competing phases.", "In our tests r²SCAN made most magnetic metals' net moments too large, a few by over half. A weak moment can be several times too large, and even a large one may not be real."], "caution": "Some of these results are doubtful; see the notes after them.", "structure": {"cell": {"a": 3.508, "b": 7.069, "c": 6.961}, "sites": [["Cr", "2a", 0, 0, 0], ["Co", "2b", 0.5, 0, 0.2536], ["Ni", "2a", 0, 0, 0.499], ["Ni", "2b", 0.5, 0, 0.7487], ["Ni", "4d", 0, 0.2492, 0.2499], ["Ni", "4e", 0.5, 0.252, 1.0001]], "relaxed_in": "r²SCAN", "starting_structure": "a calculated one from the Alexandria database"}, "values": {"magnetic_order": "ferrimagnetic", "kind_of_order_is_decided_in_this_method": true, "net_moment_μB_per_formula_unit": 2.01, "magnetisation_T": 0.27, "site_moments_μB": {"Cr": -2.57, "Co": 1.86, "Ni1": 0.88, "Ni2": 0.3, "Ni3": 0.5, "Ni4": 0.57}, "spin_polarisation_at_fermi_level_percent": -73, "list_of_orders": [{"order": "the ground state's order (spins opposed in none of the Co–Ni1 pairs at 2.40 Å, all of the Co–Cr pairs at 2.54 Å and all of the Cr–Ni1 pairs at 3.50 Å)", "energy_meV_per_magnetic_atom": -29}, {"order": "spins opposed in none of the Co–Ni1 pairs at 2.40 Å, all of the Co–Cr pairs at 2.54 Å and half of the Cr–Ni1 pairs at 3.50 Å", "energy_meV_per_magnetic_atom": -5.9}, {"order": "parallel spins", "energy_meV_per_magnetic_atom": 0}]}, "ground_state": {"method": "r²SCAN", "program": "dft", "energy_above_hull_meV_per_atom": 51}, "notes_on_the_results": {"notes": ["By their coarse meshes of k-points, the list's energies can be several meV off.", "The polarisation is averaged over about 0.1 eV, and is negative since it favours the minority spin.", "Spins are parallel out to 2.45 Å, and opposed in all of the Cr–Ni3 pairs at 2.48 Å and in none of the Ni1–Ni4 pairs at 2.48 Å.", "This is the lowest state found from 20 collinear starts. The list's distances and energies, per magnetic atom, are from rougher runs with fewer k-points, on the structure relaxed from parallel spins. With the two compared states relaxed and with the full k-points, this state lies 34 meV per magnetic atom below parallel spins. The list leaves out further states, from +8.9 up. The atoms that count as magnetic here are all of the Cr, all of the Co and 5/6 of the Ni."]}}